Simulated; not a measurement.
{"material": "WGe₂ on 3C-SiC(001)", "family": "contacts to silicon carbide", "design": {"semiconductor": "3C-SiC", "face": "(001)", "contact": "WGe2"}, "name": "WGe₂ on 3C-SiC(001)", "semiconductor": "3C-SiC", "semiconductor_face": "(001)", "contact": "WGe2", "contact_structure": "MoSi₂ type", "contact_space_group": "I4/mmm", "spin": "none, so any magnetic order is left out", "terminating_element": null, "segregated_element": null, "method": "Periodic cells of alternating semiconductor and contact, each with two interfaces and its own orientation of the contact, which takes the strain. The learned potential PET-MAD chose each cell's endings and arrangement. Our DFT code then relaxed all but the semiconductor's middle in r²SCAN (PAW, 480 eV). A barrier joins r²SCAN's Fermi level to the bulk's HSE06 band edges through the electrostatic potential in that middle, with spin–orbit coupling in the valence edge. It and the interface energy are means of the cell's two interfaces. The interface energy is against the bulk semiconductor and the strained contact, whose strain energy is the learned potential's, at the chemical potentials given, which are in the middle of any range that is left free, and against the pure element for any added atoms. That with no reservoir has each cell at the potentials that favour it least, of those that the two crystals allow. A relaxation has settled once its forces are under 0.12 eV/Å and the next step promises under 0.03 eV, or once they are under 0.35 eV/Å and two steps have gained under 0.03 eV.", "check_against_measurements": {"summary": "This method failed its comparison with measurements on such contacts. Against 8 published barriers of cleanly laid or reacted contacts on bare 6H-SiC, it was 0.39 eV off (root mean square), and 0.18 eV too high on average. Seven more, on oxygen-covered 3C-SiC, were 0.71 eV too low. Over all 15, the difference between two contacts was 0.51 eV off, which is worse than the 0.41 eV of predicting none, and had the right sign in only 12 of 23 pairs that differ by 0.2 eV or more. Most compounds, and interface energies, are unchecked. The calculated gaps are 0.11 to 0.14 eV under the measured ones in Hara's thesis (Kyoto University). So these values are this method's, and aren't known to be a real contact's.", "properties": {}}, "notes": ["every interface is clean and at 0 K; the search lets the outer 3 to 4 Å of each crystal mix, which for a reactive metal can take up most or all of the contact, as that may be only 11 Å thick", "the search is short and can miss the lowest arrangement, and the barriers have no image lowering or band bending", "the k-mesh is shifted to leave out the zone's centre, so states at a band's very edge aren't sampled; a negative barrier means that the Fermi level lies in the band, and its size is rough", "VASP supplied the band edges' small steps from the k-mesh to the true extrema, and the spin–orbit shift"], "caution": "Some of these results are doubtful; see the notes after them.", "electron_barrier_eV": 0.36, "hole_barrier_eV": 1.86, "hse06_band_gap_eV": 2.22, "interface_energy_J_per_m2": 2.12, "interface_energy_with_no_reservoir_J_per_m2": 2.5, "values_are": "means over the cells", "cells_without_a_result": 0, "barrier_standard_error_eV": 0.14, "barrier_standard_error_is": "from the 0.27 eV by which such a contact's cells usually scatter", "chemical_potentials_against_the_elements_eV": {"Si": -0.36, "C": -0.36, "W": 0.13, "Ge": 0.13}, "cells": [{"contact_face": "(101)", "contact_strains_percent": [4.4, -1.0], "area_angstrom2": 75.8, "formula": "C72Ge47Si80W20", "electron_barrier_eV": 0.43, "hole_barrier_eV": 1.8, "interface_energy_J_per_m2": 2.03, "k_mesh": [4, 2, 1], "largest_force_eV_per_angstrom": 0.099, "relaxation_settled": true, "thickest_mixed_layer_angstrom": 0.0, "contact_atoms": 67, "contact_atoms_over_3.6_angstrom_from_the_semiconductors": 50, "structure_from_the_learned_potential": {"lattice_angstrom": [[-3.079, 6.157, 0.0], [-9.236, -6.157, 0.0], [-0.083, 3.455, 36.543]], "species": ["Ge", "Ge", "Ge", "Ge", "Ge", "W", "W", "W", "W", "W", "Ge", "Ge", "Ge", "Ge", "Ge", "Ge", "Ge", "Ge", "Si", "Si", "Si", "Si", "Si", "Si", "Si", "Si", "C", "C", "C", "C", "C", "C", "C", "C", "Si", "Si", "Si", "Si", "Si", "Si", "Si", "Si", "C", "C", "C", "C", "C", "C", "C", "C", "Si", "Si", "Si", "Si", "Si", "Si", "Si", "Si", "C", "C", "C", "C", "C", "C", "C", "C", "Si", "Si", "Si", "Si", "Si", "Si", "Si", "Si", "C", "C", "C", "C", "C", "C", "C", "C", "Si", "Si", "Si", "Si", "Si", "Si", "Si", "Si", "C", "C", "C", "C", "C", "C", "C", "C", "Si", "Si", "Si", "Si", "Si", "Si", "Si", "Si", "C", "C", "C", "C", "C", "C", "C", "C", "Si", "Si", "Si", "Si", "Si", "Si", "Si", "Si", "C", "C", "C", "C", "C", "C", "C", "C", "Si", "Si", "Si", "Si", "Si", "Si", "Si", "Si", "C", "C", "C", "C", "C", "C", "C", "C", "Si", "Si", "Si", "Si", "Si", "Si", "Si", "Si", "C", "C", "C", "C", "C", "C", "C", "C", "Si", "Si", "Si", "Si", "Si", "Si", "Si", "Si", "Ge", "Ge", "Ge", "Ge", "Ge", "Ge", "Ge", "Ge", "Ge", "W", "W", "W", "W", "W", "Ge", "Ge", "Ge", "Ge", "Ge", "Ge", "Ge", "Ge", "Ge", "Ge", "W", "W", "W", "W", "W", "Ge", "Ge", "Ge", "Ge", "Ge", "Ge", "Ge", "Ge", "Ge", "Ge", "W", "W", "W", "W", "W", "Ge", "Ge", "Ge", "Ge", "Ge"], "cartesian_positions_angstrom": [[-3.739, -1.142, -15.299], [-9.903, -3.565, -15.203], [-6.713, 0.127, -15.104], [-9.932, 1.391, -15.053], [-3.648, 3.752, -15.024], [-8.955, -0.958, -14.43], [-2.883, 1.211, -14.401], [-5.935, 2.655, -14.374], [-5.888, -2.381, -14.394], [-12.144, 0.088, -14.251], [-7.973, 1.5, -13.02], [-4.906, 4.924, -12.884], [-10.66, -1.49, -12.644], [-4.535, -1.2, -12.61], [-4.806, 1.344, -12.567], [-7.728, -2.116, -12.562], [-1.566, 2.041, -12.494], [-8.31, -4.53, -12.392], [-8.114, 1.52, -10.392], [-4.263, 4.66, -10.377], [-11.124, -1.51, -10.288], [-7.327, -1.569, -10.283], [-4.956, -1.52, -10.268], [-4.266, 1.549, -10.267], [-7.394, -4.648, -10.227], [-1.892, 1.555, -10.209], [-7.7, 3.055, -9.318], [-7.706, 0.002, -9.316], [-4.618, 3.117, -9.302], [-1.533, -0.004, -9.26], [-10.779, -3.044, -9.243], [-4.611, 0.008, -9.244], [-7.682, -3.085, -9.229], [-10.781, -0.014, -9.213], [-6.161, 3.08, -8.236], [-9.233, -3.067, -8.186], [-6.166, 0.038, -8.19], [-9.225, -0.034, -8.17], [-3.077, -0.03, -8.165], [-9.244, -6.13, -8.148], [-6.144, -3.085, -8.144], [-3.089, 3.102, -8.143], [-6.16, 1.562, -7.103], [-6.156, -1.52, -7.094], [-3.083, -1.561, -7.094], [-3.081, 1.536, -7.089], [-9.224, 1.522, -7.081], [-9.241, -4.596, -7.078], [-9.228, -1.548, -7.075], [-3.088, 4.637, -7.064], [-4.623, 1.541, -5.997], [-4.618, -1.537, -5.995], [-7.694, -4.616, -5.99], [-7.689, 1.543, -5.99], [-7.691, -1.538, -5.987], [-1.542, 1.544, -5.987], [-10.774, -1.536, -5.984], [-4.628, 4.615, -5.984], [-4.62, 3.076, -4.902], [-1.544, 0.002, -4.903], [-10.777, -3.076, -4.9], [-10.775, 0.003, -4.901], [-7.693, -3.078, -4.902], [-7.692, 0.002, -4.903], [-4.619, -3.075, -4.904], [-4.619, 0.002, -4.907], [-3.079, 0.0, -3.81], [-3.079, 3.079, -3.81], [-9.236, -6.157, -3.81], [-9.236, -3.079, -3.81], [-9.236, 0.0, -3.81], [-6.157, -3.079, -3.81], [-6.157, 0.0, -3.81], [-6.157, 3.079, -3.81], [-3.079, 1.539, -2.721], [-3.079, 4.618, -2.721], [-9.236, -4.618, -2.721], [-9.236, -1.539, -2.721], [-9.236, 1.539, -2.721], [-6.157, -1.539, -2.721], [-6.157, 1.539, -2.721], [-3.079, -1.539, -2.721], [-4.618, 4.618, -1.633], [-1.539, 1.539, -1.633], [-10.775, -1.539, -1.633], [-7.696, -4.618, -1.633], [-7.696, -1.539, -1.633], [-7.696, 1.539, -1.633], [-4.618, -1.539, -1.633], [-4.618, 1.539, -1.633], [-1.539, 0.0, -0.544], [-10.775, -3.079, -0.544], [-10.775, 0.0, -0.544], [-7.696, -3.079, -0.544], [-7.696, 0.0, -0.544], [-4.618, -3.079, -0.544], [-4.618, 0.0, -0.544], [-4.618, 3.079, -0.544], [-3.079, 3.079, 0.544], [-9.236, -6.157, 0.544], [-9.236, -3.079, 0.544], [-9.236, 0.0, 0.544], [-6.157, -3.079, 0.544], [-6.157, 0.0, 0.544], [-6.157, 3.079, 0.544], [-3.079, 0.0, 0.544], [-3.079, 4.618, 1.633], [-9.236, -4.618, 1.633], [-9.236, -1.539, 1.633], [-9.236, 1.539, 1.633], [-6.157, -1.539, 1.633], [-6.157, 1.539, 1.633], [-3.079, -1.539, 1.633], [-3.079, 1.539, 1.633], [-1.539, 1.539, 2.721], [-10.775, -1.539, 2.721], [-7.696, -4.618, 2.721], [-7.696, -1.539, 2.721], [-7.696, 1.539, 2.721], [-4.618, -1.539, 2.721], [-4.618, 1.539, 2.721], [-4.618, 4.618, 2.721], [-10.775, -3.079, 3.81], [-10.775, 0.0, 3.81], [-7.696, -3.079, 3.81], [-7.696, 0.0, 3.81], [-4.618, -3.079, 3.81], [-4.618, 0.0, 3.81], [-4.618, 3.079, 3.81], [-1.539, 0.0, 3.81], [-9.236, -6.146, 4.891], [-9.234, -3.088, 4.896], [-9.233, 0.009, 4.896], [-6.157, -3.091, 4.898], [-6.158, 0.005, 4.897], [-6.157, 3.067, 4.9], [-3.08, 0.004, 4.897], [-3.079, 3.066, 4.898], [-3.085, 4.623, 5.96], [-9.23, -1.538, 5.969], [-6.158, -1.544, 5.974], [-3.079, -1.541, 5.979], [-9.232, -4.619, 6.01], [-6.162, 1.533, 6.015], [-3.079, 1.53, 6.015], [-9.234, 1.536, 6.019], [-10.782, -1.528, 7.02], [-4.623, -1.553, 7.049], [-7.692, -1.546, 7.048], [-4.613, 4.625, 7.05], [-4.623, 1.529, 7.112], [-1.533, 1.531, 7.11], [-7.696, -4.619, 7.118], [-7.697, 1.53, 7.127], [-10.779, -3.058, 8.118], [-4.622, 3.081, 8.158], [-4.624, -0.023, 8.169], [-10.784, -0.014, 8.172], [-7.684, -3.069, 8.186], [-4.626, -3.083, 8.193], [-7.703, -0.025, 8.192], [-1.519, 0.0, 8.211], [-9.254, -2.727, 9.133], [-3.075, 3.426, 9.148], [-6.159, 3.461, 9.174], [-6.158, -0.376, 9.202], [-3.08, -0.368, 9.189], [-9.26, -0.324, 9.219], [-3.048, 5.775, 9.251], [-6.142, -2.808, 9.298], [-9.398, 1.348, 11.046], [-9.472, -3.713, 11.245], [-5.97, 0.531, 11.367], [-3.052, 2.644, 11.405], [-2.983, 0.116, 11.522], [-5.846, 2.992, 11.521], [-11.936, -0.359, 11.822], [-5.51, -2.614, 12.126], [-8.606, -1.412, 12.16], [-7.75, -3.894, 13.116], [-7.788, 1.031, 13.144], [-4.695, 4.691, 13.169], [-10.787, -2.536, 13.204], [-4.729, -0.344, 13.358], [-0.794, 1.073, 14.024], [-10.004, -0.132, 14.076], [-3.833, 2.234, 14.083], [-6.857, 3.473, 14.149], [-6.914, -1.437, 14.188], [-2.911, -0.239, 15.172], [-6.023, 0.995, 15.163], [-9.105, -2.707, 15.189], [-6.016, -3.934, 15.17], [-2.964, 4.704, 15.143], [-8.222, -0.172, 16.189], [-8.232, -5.088, 16.152], [-5.14, 3.503, 16.182], [-2.073, 2.292, 16.166], [-5.147, -1.446, 16.235], [-7.336, 2.324, 17.227], [-7.335, -2.592, 17.244], [-1.16, -0.119, 17.206], [-10.407, -1.35, 17.226], [-4.244, 1.093, 17.222], [-3.378, -1.463, 18.211], [-6.481, -0.214, 18.226], [-9.546, -3.924, 18.223], [-9.563, 1.025, 18.215], [-3.388, 3.479, 18.197], [-8.67, -1.393, 19.25], [-11.725, -0.167, 19.23], [-5.581, 2.298, 19.202], [-2.49, 1.07, 19.206], [-5.57, -2.609, 19.213], [-7.776, 1.16, 20.265], [-7.785, -3.758, 20.29], [-4.716, 4.875, 20.241], [-10.829, -2.613, 20.26], [-4.692, -0.159, 20.236]]}, "structure_relaxed_in_r2scan": {"lattice_angstrom": [[-3.079, 6.157, 0.0], [-9.236, -6.157, 0.0], [-0.155, 3.473, 36.545]], "species": ["Ge", "Ge", "Ge", "Ge", "Ge", "W", "W", "W", "W", "W", "Ge", "Ge", "Ge", "Ge", "Ge", "Ge", "Ge", "Ge", "Si", "Si", "Si", "Si", "Si", "Si", "Si", "Si", "C", "C", "C", "C", "C", "C", "C", "C", "Si", "Si", "Si", "Si", "Si", "Si", "Si", "Si", "C", "C", "C", "C", "C", "C", "C", "C", "Si", "Si", "Si", "Si", "Si", "Si", "Si", "Si", "C", "C", "C", "C", "C", "C", "C", "C", "Si", "Si", "Si", "Si", "Si", "Si", "Si", "Si", "C", "C", "C", "C", "C", "C", "C", "C", "Si", "Si", "Si", "Si", "Si", "Si", "Si", "Si", "C", "C", "C", "C", "C", "C", "C", "C", "Si", "Si", "Si", "Si", "Si", "Si", "Si", "Si", "C", "C", "C", "C", "C", "C", "C", "C", "Si", "Si", "Si", "Si", "Si", "Si", "Si", "Si", "C", "C", "C", "C", "C", "C", "C", "C", "Si", "Si", "Si", "Si", "Si", "Si", "Si", "Si", "C", "C", "C", "C", "C", "C", "C", "C", "Si", "Si", "Si", "Si", "Si", "Si", "Si", "Si", "C", "C", "C", "C", "C", "C", "C", "C", "Si", "Si", "Si", "Si", "Si", "Si", "Si", "Si", "Ge", "Ge", "Ge", "Ge", "Ge", "Ge", "Ge", "Ge", "Ge", "W", "W", "W", "W", "W", "Ge", "Ge", "Ge", "Ge", "Ge", "Ge", "Ge", "Ge", "Ge", "Ge", "W", "W", "W", "W", "W", "Ge", "Ge", "Ge", "Ge", "Ge", "Ge", "Ge", "Ge", "Ge", "Ge", "W", "W", "W", "W", "W", "Ge", "Ge", "Ge", "Ge", "Ge"], "cartesian_positions_angstrom": [[-3.714, -1.112, -15.292], [-9.853, -3.554, -15.192], [-6.691, 0.14, -15.139], [-9.916, 1.418, -15.062], [-3.659, 3.782, -15.115], [-8.926, -0.905, -14.441], [-2.856, 1.279, -14.386], [-5.913, 2.739, -14.346], [-5.864, -2.338, -14.384], [-12.127, 0.136, -14.235], [-7.894, 1.524, -12.973], [-4.848, 4.977, -12.857], [-10.66, -1.414, -12.669], [-4.449, -1.246, -12.594], [-4.758, 1.414, -12.578], [-7.702, -2.056, -12.564], [-1.467, 1.911, -12.459], [-8.246, -4.483, -12.415], [-8.077, 1.521, -10.406], [-4.282, 4.658, -10.364], [-11.13, -1.531, -10.295], [-7.329, -1.571, -10.277], [-4.94, -1.524, -10.256], [-4.277, 1.531, -10.244], [-7.367, -4.646, -10.238], [-1.902, 1.534, -10.193], [-7.702, 3.049, -9.298], [-7.705, -0.002, -9.305], [-4.628, 3.11, -9.291], [-1.537, -0.016, -9.23], [-10.782, -3.057, -9.237], [-4.618, 0.0, -9.218], [-7.685, -3.092, -9.229], [-10.782, -0.021, -9.225], [-6.165, 3.074, -8.226], [-9.234, -3.073, -8.187], [-6.173, 0.034, -8.177], [-9.226, -0.042, -8.175], [-3.08, -0.04, -8.148], [-9.24, -6.132, -8.148], [-6.147, -3.093, -8.142], [-3.093, 3.098, -8.14], [-6.162, 1.556, -7.089], [-6.159, -1.528, -7.086], [-3.086, -1.567, -7.08], [-3.082, 1.533, -7.081], [-9.228, 1.515, -7.079], [-9.238, -4.601, -7.074], [-9.23, -1.553, -7.073], [-3.087, 4.633, -7.063], [-4.623, 1.539, -5.992], [-4.622, -1.542, -5.99], [-7.694, -4.62, -5.99], [-7.694, 1.538, -5.989], [-7.694, -1.543, -5.988], [-1.542, 1.543, -5.987], [-10.774, -1.539, -5.986], [-4.627, 4.613, -5.983], [-4.618, 3.075, -4.898], [-1.543, -0.0, -4.9], [-10.776, -3.078, -4.897], [-10.775, 0.0, -4.899], [-7.693, -3.081, -4.899], [-7.693, -0.002, -4.899], [-4.622, -3.08, -4.9], [-4.619, -0.0, -4.902], [-3.079, 0.0, -3.81], [-3.079, 3.079, -3.81], [-9.236, -6.157, -3.81], [-9.236, -3.079, -3.81], [-9.236, 0.0, -3.81], [-6.157, -3.079, -3.81], [-6.157, 0.0, -3.81], [-6.157, 3.079, -3.81], [-3.079, 1.539, -2.721], [-3.079, 4.618, -2.721], [-9.236, -4.618, -2.721], [-9.236, -1.539, -2.721], [-9.236, 1.539, -2.721], [-6.157, -1.539, -2.721], [-6.157, 1.539, -2.721], [-3.079, -1.539, -2.721], [-4.618, 4.618, -1.633], [-1.539, 1.539, -1.633], [-10.775, -1.539, -1.633], [-7.696, -4.618, -1.633], [-7.696, -1.539, -1.633], [-7.696, 1.539, -1.633], [-4.618, -1.539, -1.633], [-4.618, 1.539, -1.633], [-1.539, 0.0, -0.544], [-10.775, -3.079, -0.544], [-10.775, 0.0, -0.544], [-7.696, -3.079, -0.544], [-7.696, 0.0, -0.544], [-4.618, -3.079, -0.544], [-4.618, 0.0, -0.544], [-4.618, 3.079, -0.544], [-3.079, 3.079, 0.544], [-9.236, -6.157, 0.544], [-9.236, -3.079, 0.544], [-9.236, 0.0, 0.544], [-6.157, -3.079, 0.544], [-6.157, 0.0, 0.544], [-6.157, 3.079, 0.544], [-3.079, 0.0, 0.544], [-3.079, 4.618, 1.633], [-9.236, -4.618, 1.633], [-9.236, -1.539, 1.633], [-9.236, 1.539, 1.633], [-6.157, -1.539, 1.633], [-6.157, 1.539, 1.633], [-3.079, -1.539, 1.633], [-3.079, 1.539, 1.633], [-1.539, 1.539, 2.721], [-10.775, -1.539, 2.721], [-7.696, -4.618, 2.721], [-7.696, -1.539, 2.721], [-7.696, 1.539, 2.721], [-4.618, -1.539, 2.721], [-4.618, 1.539, 2.721], [-4.618, 4.618, 2.721], [-10.775, -3.079, 3.81], [-10.775, 0.0, 3.81], [-7.696, -3.079, 3.81], [-7.696, 0.0, 3.81], [-4.618, -3.079, 3.81], [-4.618, 0.0, 3.81], [-4.618, 3.079, 3.81], [-1.539, 0.0, 3.81], [-9.233, -6.143, 4.891], [-9.232, -3.083, 4.896], [-9.23, 0.014, 4.896], [-6.155, -3.089, 4.901], [-6.156, 0.008, 4.897], [-6.156, 3.069, 4.902], [-3.077, 0.006, 4.899], [-3.078, 3.067, 4.901], [-3.077, 4.628, 5.953], [-9.219, -1.529, 5.961], [-6.148, -1.54, 5.97], [-3.075, -1.537, 5.979], [-9.225, -4.615, 6.002], [-6.156, 1.535, 6.007], [-3.069, 1.528, 6.013], [-9.23, 1.539, 6.018], [-10.771, -1.517, 7.008], [-4.614, -1.548, 7.057], [-7.68, -1.537, 7.044], [-4.603, 4.628, 7.045], [-4.617, 1.525, 7.106], [-1.516, 1.539, 7.11], [-7.696, -4.612, 7.117], [-7.687, 1.534, 7.122], [-10.738, -3.039, 8.094], [-4.594, 3.08, 8.121], [-4.635, -0.016, 8.177], [-10.786, -0.008, 8.158], [-7.67, -3.058, 8.182], [-4.613, -3.085, 8.189], [-7.683, -0.016, 8.182], [-1.511, 0.004, 8.205], [-9.233, -2.716, 9.15], [-3.038, 3.395, 9.126], [-6.12, 3.452, 9.166], [-6.157, -0.342, 9.245], [-3.079, -0.375, 9.183], [-9.252, -0.28, 9.195], [-3.046, 5.764, 9.262], [-6.129, -2.825, 9.297], [-9.409, 1.358, 11.033], [-9.508, -3.83, 11.203], [-6.036, 0.629, 11.419], [-2.854, 2.461, 11.284], [-3.032, 0.021, 11.536], [-5.498, 3.003, 11.443], [-12.067, -0.397, 11.806], [-5.618, -2.66, 12.21], [-8.761, -1.476, 12.236], [-7.854, -3.926, 13.104], [-7.922, 0.941, 13.202], [-4.792, 4.691, 13.236], [-10.902, -2.557, 13.233], [-4.815, -0.416, 13.36], [-0.875, 1.094, 14.042], [-10.128, -0.13, 14.088], [-3.895, 2.259, 14.083], [-6.907, 3.427, 14.113], [-7.0, -1.444, 14.215], [-3.003, -0.233, 15.176], [-6.106, 0.99, 15.144], [-9.193, -2.701, 15.197], [-6.091, -3.931, 15.183], [-3.044, 4.716, 15.164], [-8.28, -0.185, 16.228], [-8.32, -5.067, 16.176], [-5.218, 3.52, 16.206], [-2.168, 2.311, 16.209], [-5.209, -1.443, 16.27], [-7.396, 2.341, 17.225], [-7.4, -2.577, 17.261], [-1.231, -0.1, 17.217], [-10.473, -1.328, 17.243], [-4.31, 1.113, 17.227], [-3.435, -1.425, 18.227], [-6.539, -0.187, 18.241], [-9.604, -3.89, 18.232], [-9.62, 1.044, 18.24], [-3.446, 3.507, 18.217], [-8.702, -1.374, 19.271], [-11.775, -0.13, 19.263], [-5.639, 2.334, 19.212], [-2.518, 1.095, 19.244], [-5.603, -2.578, 19.237], [-7.815, 1.196, 20.287], [-7.835, -3.725, 20.306], [-4.78, 4.899, 20.275], [-10.875, -2.555, 20.28], [-4.74, -0.108, 20.258]]}}, {"contact_face": "(101)", "contact_strains_percent": [4.8, -1.4], "area_angstrom2": 75.8, "formula": "C72Ge50Si80W20", "electron_barrier_eV": 0.45, "hole_barrier_eV": 1.77, "interface_energy_J_per_m2": 2.23, "k_mesh": [4, 4, 1], "largest_force_eV_per_angstrom": 0.068, "relaxation_settled": true, "thickest_mixed_layer_angstrom": 0.0, "contact_atoms": 70, "contact_atoms_over_3.6_angstrom_from_the_semiconductors": 50, "structure_from_the_learned_potential": {"lattice_angstrom": [[-6.157, 6.157, 0.0], [-3.079, -9.236, 0.0], [-2.005, 3.887, 37.099]], "species": ["Ge", "Ge", "Ge", "Ge", "Ge", "W", "W", "W", "W", "W", "Ge", "Ge", "Ge", "Ge", "Ge", "Ge", "Ge", "Ge", "Ge", "Ge", "Si", "Si", "Si", "Si", "Si", "Si", "Si", "Si", "C", "C", "C", "C", "C", "C", "C", "C", "Si", "Si", "Si", "Si", "Si", "Si", "Si", "Si", "C", "C", "C", "C", "C", "C", "C", "C", "Si", "Si", "Si", "Si", "Si", "Si", "Si", "Si", "C", "C", "C", "C", "C", "C", "C", "C", "Si", "Si", "Si", "Si", "Si", "Si", "Si", "Si", "C", "C", "C", "C", "C", "C", "C", "C", "Si", "Si", "Si", "Si", "Si", "Si", "Si", "Si", "C", "C", "C", "C", "C", "C", "C", "C", "Si", "Si", "Si", "Si", "Si", "Si", "Si", "Si", "C", "C", "C", "C", "C", "C", "C", "C", "Si", "Si", "Si", "Si", "Si", "Si", "Si", "Si", "C", "C", "C", "C", "C", "C", "C", "C", "Si", "Si", "Si", "Si", "Si", "Si", "Si", "Si", "C", "C", "C", "C", "C", "C", "C", "C", "Si", "Si", "Si", "Si", "Si", "Si", "Si", "Si", "C", "C", "C", "C", "C", "C", "C", "C", "Si", "Si", "Si", "Si", "Si", "Si", "Si", "Si", "Ge", "Ge", "Ge", "Ge", "Ge", "Ge", "Ge", "Ge", "Ge", "Ge", "W", "W", "W", "W", "W", "Ge", "Ge", "Ge", "Ge", "Ge", "Ge", "Ge", "Ge", "Ge", "Ge", "W", "W", "W", "W", "W", "Ge", "Ge", "Ge", "Ge", "Ge", "Ge", "Ge", "Ge", "Ge", "Ge", "W", "W", "W", "W", "W", "Ge", "Ge", "Ge", "Ge", "Ge"], "cartesian_positions_angstrom": [[-4.208, -0.923, -15.525], [-1.715, 1.526, -15.553], [-2.28, -5.201, -15.511], [-6.707, -3.429, -15.433], [-5.956, 3.444, -15.424], [-1.756, -1.006, -14.657], [-8.419, -1.567, -14.648], [-6.459, -5.942, -14.592], [-5.927, 0.855, -14.581], [-4.075, -3.4, -14.51], [-3.998, -5.957, -13.633], [-1.613, -3.408, -13.591], [-6.03, -1.594, -13.578], [-3.473, 0.83, -13.582], [-6.022, 5.716, -13.121], [-4.594, 3.913, -12.44], [-5.418, -4.161, -12.432], [-2.964, -1.478, -12.219], [-6.138, 1.526, -12.054], [-3.01, -7.541, -11.93], [-4.909, -1.509, -10.388], [-1.84, 1.551, -10.348], [-4.25, -4.605, -10.332], [-1.265, -1.551, -10.306], [-4.33, 1.562, -10.323], [-1.802, -4.634, -10.321], [-7.39, -1.494, -10.311], [-5.023, 4.568, -10.23], [-4.603, -3.052, -9.304], [-7.689, -3.076, -9.297], [-1.556, 0.015, -9.271], [-4.625, -6.138, -9.285], [-4.613, 0.004, -9.283], [-1.549, -3.088, -9.245], [-7.681, 0.009, -9.225], [-4.628, 3.053, -9.205], [-6.146, -3.095, -8.198], [-3.084, -9.205, -8.186], [-3.08, -0.015, -8.173], [-3.082, -3.048, -8.173], [-3.081, -6.173, -8.17], [-6.155, -6.13, -8.164], [-6.145, 0.026, -8.16], [-6.173, 3.046, -8.145], [-6.152, -1.544, -7.104], [-6.16, 4.627, -7.099], [-3.088, -4.611, -7.096], [-3.076, 1.543, -7.093], [-6.154, -4.605, -7.081], [-3.081, -7.694, -7.077], [-3.08, -1.532, -7.073], [-6.157, 1.533, -7.052], [-7.7, -4.61, -5.994], [-7.69, -1.538, -5.994], [-1.536, -1.534, -5.989], [-4.621, -1.54, -5.989], [-4.617, -4.613, -5.988], [-1.542, 1.539, -5.988], [-1.549, -4.619, -5.985], [-4.611, 1.541, -5.982], [-4.618, -3.076, -4.9], [-4.618, -0.0, -4.901], [-4.617, 3.084, -4.904], [-7.698, -0.002, -4.903], [-1.54, -3.076, -4.903], [-1.539, 0.002, -4.9], [-4.619, -6.155, -4.904], [-7.696, -3.075, -4.904], [-3.079, -6.157, -3.81], [-3.079, -3.079, -3.81], [-3.079, 0.0, -3.81], [-6.157, -3.079, -3.81], [-6.157, 0.0, -3.81], [-6.157, 3.079, -3.81], [0.0, 0.0, -3.81], [-6.157, -6.157, -3.81], [-3.079, -4.618, -2.721], [-3.079, -1.539, -2.721], [-3.079, 1.539, -2.721], [-6.157, -1.539, -2.721], [-6.157, 1.539, -2.721], [-6.157, 4.618, -2.721], [-3.079, -7.696, -2.721], [-6.157, -4.618, -2.721], [-7.696, -1.539, -1.633], [-1.539, -4.618, -1.633], [-1.539, -1.539, -1.633], [-4.618, -4.618, -1.633], [-4.618, -1.539, -1.633], [-4.618, 1.539, -1.633], [-7.696, -4.618, -1.633], [-1.539, 1.539, -1.633], [-7.696, 0.0, -0.544], [-1.539, -3.079, -0.544], [-1.539, 0.0, -0.544], [-4.618, -3.079, -0.544], [-4.618, 0.0, -0.544], [-4.618, 3.079, -0.544], [-7.696, -3.079, -0.544], [-4.618, -6.157, -0.544], [-6.157, -3.079, 0.544], [-6.157, 0.0, 0.544], [-6.157, 3.079, 0.544], [-3.079, -6.157, 0.544], [-3.079, -3.079, 0.544], [-3.079, 0.0, 0.544], [-6.157, -6.157, 0.544], [0.0, 0.0, 0.544], [-6.157, -1.539, 1.633], [-6.157, 1.539, 1.633], [-6.157, 4.618, 1.633], [-3.079, -4.618, 1.633], [-3.079, -1.539, 1.633], [-3.079, 1.539, 1.633], [-6.157, -4.618, 1.633], [-3.079, -7.696, 1.633], [-4.618, -4.618, 2.721], [-4.618, -1.539, 2.721], [-4.618, 1.539, 2.721], [-7.696, -1.539, 2.721], [-1.539, -4.618, 2.721], [-1.539, -1.539, 2.721], [-1.539, 1.539, 2.721], [-7.696, -4.618, 2.721], [-4.618, -3.079, 3.81], [-4.618, 0.0, 3.81], [-4.618, 3.079, 3.81], [-7.696, 0.0, 3.81], [-1.539, -3.079, 3.81], [-1.539, 0.0, 3.81], [-4.618, -6.157, 3.81], [-7.696, -3.079, 3.81], [-3.08, -6.162, 4.898], [-3.076, -3.077, 4.898], [-3.075, -0.006, 4.903], [-6.159, -3.09, 4.894], [-6.157, 0.005, 4.892], [-6.159, 3.074, 4.896], [-0.001, 0.005, 4.902], [-3.076, 3.078, 4.897], [-6.167, -1.541, 5.96], [-3.075, -4.621, 5.983], [-6.159, 4.614, 5.985], [-3.071, 1.541, 5.988], [-6.158, 1.54, 6.001], [-6.153, -4.63, 6.004], [-3.074, -1.545, 6.008], [-3.086, -7.692, 6.011], [-4.655, -1.558, 7.055], [-7.674, -1.531, 7.068], [-4.595, 1.538, 7.072], [-4.637, 4.612, 7.076], [-4.59, -4.626, 7.082], [-1.557, -4.623, 7.084], [-1.512, -1.55, 7.095], [-1.56, 1.546, 7.105], [-4.648, -0.013, 8.112], [-7.693, -3.068, 8.128], [-4.632, -3.092, 8.153], [-7.695, 0.002, 8.193], [-4.603, 3.068, 8.192], [-1.531, -3.099, 8.184], [-1.543, 0.004, 8.202], [-4.595, -6.146, 8.214], [-3.133, -0.41, 9.136], [-3.039, -8.936, 9.214], [-3.099, -2.806, 9.219], [-6.181, -3.349, 9.224], [-6.135, 0.283, 9.235], [-6.149, -5.789, 9.239], [-6.149, 2.773, 9.254], [-3.051, -6.46, 9.292], [-6.007, 4.684, 10.831], [-6.204, -1.533, 10.949], [-3.026, -4.519, 11.124], [-2.612, 2.29, 11.338], [-3.79, 0.062, 11.334], [-1.986, -1.37, 12.024], [-3.138, -7.538, 12.464], [-6.877, 1.178, 12.471], [-4.937, -3.108, 12.48], [-4.41, 3.731, 12.523], [-4.934, -5.57, 13.398], [-6.85, -1.275, 13.482], [-4.404, 1.272, 13.484], [-6.188, 5.468, 13.544], [-2.544, -3.259, 13.561], [-4.259, -1.304, 14.322], [-1.892, 1.022, 14.326], [-6.74, -3.782, 14.395], [-6.171, 2.937, 14.445], [-2.466, -5.713, 14.42], [-4.179, -3.907, 15.498], [-8.51, -2.081, 15.466], [-3.524, 2.867, 15.438], [-1.743, -1.467, 15.442], [-6.033, 0.364, 15.455], [-5.966, -2.142, 16.47], [-4.124, -6.443, 16.464], [-5.341, 4.632, 16.483], [-3.511, 0.325, 16.469], [-1.658, -3.993, 16.522], [-7.758, -0.356, 17.51], [-5.912, -4.665, 17.505], [-0.986, 0.259, 17.492], [-5.293, 2.106, 17.491], [-3.441, -2.192, 17.505], [-3.33, -4.8, 18.504], [-7.626, -2.934, 18.493], [-2.698, 1.979, 18.486], [-0.855, -2.323, 18.486], [-5.168, -0.48, 18.484], [-5.113, -2.992, 19.503], [-3.256, -7.32, 19.517], [-4.492, 3.769, 19.482], [-2.645, -0.537, 19.52], [-6.942, 1.301, 19.535], [-6.873, -1.176, 20.554], [-5.049, -5.551, 20.551], [-6.296, 5.556, 20.535], [-4.413, 1.249, 20.499], [-2.585, -3.083, 20.526]]}, "structure_relaxed_in_r2scan": {"lattice_angstrom": [[-6.157, 6.157, 0.0], [-3.079, -9.236, 0.0], [-2.104, 4.031, 37.142]], "species": ["Ge", "Ge", "Ge", "Ge", "Ge", "W", "W", "W", "W", "W", "Ge", "Ge", "Ge", "Ge", "Ge", "Ge", "Ge", "Ge", "Ge", "Ge", "Si", "Si", "Si", "Si", "Si", "Si", "Si", "Si", "C", "C", "C", "C", "C", "C", "C", "C", "Si", "Si", "Si", "Si", "Si", "Si", "Si", "Si", "C", "C", "C", "C", "C", "C", "C", "C", "Si", "Si", "Si", "Si", "Si", "Si", "Si", "Si", "C", "C", "C", "C", "C", "C", "C", "C", "Si", "Si", "Si", "Si", "Si", "Si", "Si", "Si", "C", "C", "C", "C", "C", "C", "C", "C", "Si", "Si", "Si", "Si", "Si", "Si", "Si", "Si", "C", "C", "C", "C", "C", "C", "C", "C", "Si", "Si", "Si", "Si", "Si", "Si", "Si", "Si", "C", "C", "C", "C", "C", "C", "C", "C", "Si", "Si", "Si", "Si", "Si", "Si", "Si", "Si", "C", "C", "C", "C", "C", "C", "C", "C", "Si", "Si", "Si", "Si", "Si", "Si", "Si", "Si", "C", "C", "C", "C", "C", "C", "C", "C", "Si", "Si", "Si", "Si", "Si", "Si", "Si", "Si", "C", "C", "C", "C", "C", "C", "C", "C", "Si", "Si", "Si", "Si", "Si", "Si", "Si", "Si", "Ge", "Ge", "Ge", "Ge", "Ge", "Ge", "Ge", "Ge", "Ge", "Ge", "W", "W", "W", "W", "W", "Ge", "Ge", "Ge", "Ge", "Ge", "Ge", "Ge", "Ge", "Ge", "Ge", "W", "W", "W", "W", "W", "Ge", "Ge", "Ge", "Ge", "Ge", "Ge", "Ge", "Ge", "Ge", "Ge", "W", "W", "W", "W", "W", "Ge", "Ge", "Ge", "Ge", "Ge"], "cartesian_positions_angstrom": [[-4.168, -1.001, -15.566], [-1.674, 1.47, -15.572], [-2.222, -5.248, -15.496], [-6.634, -3.493, -15.495], [-5.92, 3.347, -15.433], [-1.73, -1.051, -14.742], [-8.409, -1.622, -14.75], [-6.444, -6.01, -14.594], [-5.881, 0.752, -14.611], [-4.001, -3.467, -14.578], [-3.978, -5.982, -13.628], [-1.582, -3.357, -13.508], [-6.022, -1.674, -13.634], [-3.441, 0.764, -13.61], [-5.962, 5.693, -13.218], [-4.466, 4.005, -12.437], [-5.372, -4.046, -12.463], [-2.986, -1.475, -12.126], [-6.226, 1.418, -12.062], [-3.035, -7.562, -11.95], [-4.889, -1.51, -10.354], [-1.838, 1.551, -10.342], [-4.254, -4.591, -10.345], [-1.281, -1.544, -10.289], [-4.369, 1.571, -10.344], [-1.805, -4.644, -10.314], [-7.411, -1.498, -10.314], [-5.012, 4.555, -10.24], [-4.605, -3.057, -9.282], [-7.694, -3.082, -9.298], [-1.558, 0.024, -9.252], [-4.631, -6.134, -9.288], [-4.619, 0.017, -9.275], [-1.549, -3.096, -9.235], [-7.692, -0.001, -9.212], [-4.633, 3.054, -9.199], [-6.151, -3.103, -8.192], [-3.088, -9.199, -8.18], [-3.085, -0.01, -8.168], [-3.082, -3.049, -8.165], [-3.088, -6.177, -8.166], [-6.16, -6.125, -8.164], [-6.154, 0.03, -8.157], [-6.175, 3.038, -8.141], [-6.154, -1.544, -7.1], [-6.162, 4.625, -7.097], [-3.091, -4.615, -7.089], [-3.078, 1.547, -7.088], [-6.156, -4.608, -7.072], [-3.084, -7.694, -7.067], [-3.082, -1.531, -7.067], [-6.161, 1.532, -7.042], [-7.703, -4.611, -5.994], [-7.691, -1.538, -5.994], [-1.538, -1.533, -5.989], [-4.624, -1.54, -5.989], [-4.618, -4.614, -5.986], [-1.546, 1.539, -5.986], [-1.552, -4.621, -5.983], [-4.612, 1.544, -5.982], [-4.618, -3.077, -4.898], [-4.618, 0.0, -4.899], [-4.618, 3.085, -4.9], [-7.699, -0.003, -4.898], [-1.541, -3.076, -4.901], [-1.54, 0.002, -4.897], [-4.619, -6.156, -4.899], [-7.697, -3.075, -4.902], [-3.079, -6.157, -3.81], [-3.079, -3.079, -3.81], [-3.079, 0.0, -3.81], [-6.157, -3.079, -3.81], [-6.157, 0.0, -3.81], [-6.157, 3.079, -3.81], [0.0, 0.0, -3.81], [-6.157, -6.157, -3.81], [-3.079, -4.618, -2.721], [-3.079, -1.539, -2.721], [-3.079, 1.539, -2.721], [-6.157, -1.539, -2.721], [-6.157, 1.539, -2.721], [-6.157, 4.618, -2.721], [-3.079, -7.696, -2.721], [-6.157, -4.618, -2.721], [-7.696, -1.539, -1.633], [-1.539, -4.618, -1.633], [-1.539, -1.539, -1.633], [-4.618, -4.618, -1.633], [-4.618, -1.539, -1.633], [-4.618, 1.539, -1.633], [-7.696, -4.618, -1.633], [-1.539, 1.539, -1.633], [-7.696, 0.0, -0.544], [-1.539, -3.079, -0.544], [-1.539, 0.0, -0.544], [-4.618, -3.079, -0.544], [-4.618, 0.0, -0.544], [-4.618, 3.079, -0.544], [-7.696, -3.079, -0.544], [-4.618, -6.157, -0.544], [-6.157, -3.079, 0.544], [-6.157, 0.0, 0.544], [-6.157, 3.079, 0.544], [-3.079, -6.157, 0.544], [-3.079, -3.079, 0.544], [-3.079, 0.0, 0.544], [-6.157, -6.157, 0.544], [0.0, 0.0, 0.544], [-6.157, -1.539, 1.633], [-6.157, 1.539, 1.633], [-6.157, 4.618, 1.633], [-3.079, -4.618, 1.633], [-3.079, -1.539, 1.633], [-3.079, 1.539, 1.633], [-6.157, -4.618, 1.633], [-3.079, -7.696, 1.633], [-4.618, -4.618, 2.721], [-4.618, -1.539, 2.721], [-4.618, 1.539, 2.721], [-7.696, -1.539, 2.721], [-1.539, -4.618, 2.721], [-1.539, -1.539, 2.721], [-1.539, 1.539, 2.721], [-7.696, -4.618, 2.721], [-4.618, -3.079, 3.81], [-4.618, 0.0, 3.81], [-4.618, 3.079, 3.81], [-7.696, 0.0, 3.81], [-1.539, -3.079, 3.81], [-1.539, 0.0, 3.81], [-4.618, -6.157, 3.81], [-7.696, -3.079, 3.81], [-3.08, -6.165, 4.899], [-3.074, -3.08, 4.899], [-3.075, -0.01, 4.903], [-6.16, -3.093, 4.894], [-6.156, 0.004, 4.893], [-6.159, 3.069, 4.897], [-0.001, 0.002, 4.904], [-3.076, 3.076, 4.896], [-6.163, -1.545, 5.95], [-3.071, -4.624, 5.976], [-6.159, 4.607, 5.979], [-3.07, 1.537, 5.98], [-6.152, 1.538, 5.999], [-6.154, -4.635, 5.997], [-3.072, -1.549, 6.006], [-3.085, -7.696, 6.009], [-4.658, -1.561, 7.049], [-7.666, -1.54, 7.062], [-4.585, 1.532, 7.073], [-4.638, 4.603, 7.072], [-4.588, -4.627, 7.074], [-1.553, -4.629, 7.082], [-1.509, -1.558, 7.095], [-1.566, 1.539, 7.101], [-4.639, -0.02, 8.108], [-7.694, -3.08, 8.11], [-4.637, -3.092, 8.142], [-7.676, -0.008, 8.181], [-4.597, 3.059, 8.196], [-1.527, -3.107, 8.18], [-1.546, -0.008, 8.205], [-4.594, -6.151, 8.189], [-3.143, -0.403, 9.152], [-3.034, -8.954, 9.206], [-3.103, -2.838, 9.221], [-6.186, -3.349, 9.215], [-6.122, 0.239, 9.246], [-6.13, -5.794, 9.246], [-6.145, 2.777, 9.256], [-3.043, -6.454, 9.256], [-5.988, 4.672, 10.844], [-6.264, -1.602, 10.949], [-3.089, -4.595, 11.086], [-2.46, 2.347, 11.352], [-3.633, 0.178, 11.348], [-1.948, -1.323, 12.107], [-3.154, -7.547, 12.502], [-6.881, 1.195, 12.528], [-4.853, -3.023, 12.421], [-4.391, 3.738, 12.516], [-4.902, -5.486, 13.416], [-6.885, -1.239, 13.51], [-4.397, 1.285, 13.498], [-6.172, 5.467, 13.635], [-2.522, -3.237, 13.637], [-4.287, -1.271, 14.343], [-1.882, 1.099, 14.379], [-6.717, -3.737, 14.362], [-6.165, 2.967, 14.471], [-2.476, -5.685, 14.465], [-4.197, -3.851, 15.516], [-8.52, -2.05, 15.489], [-3.537, 2.901, 15.467], [-1.754, -1.423, 15.479], [-6.054, 0.398, 15.479], [-5.996, -2.088, 16.488], [-4.151, -6.407, 16.494], [-5.363, 4.669, 16.509], [-3.53, 0.369, 16.498], [-1.67, -3.941, 16.539], [-7.782, -0.304, 17.535], [-5.946, -4.61, 17.512], [-1.012, 0.304, 17.527], [-5.317, 2.149, 17.517], [-3.474, -2.15, 17.527], [-3.362, -4.746, 18.505], [-7.658, -2.884, 18.514], [-2.731, 2.03, 18.51], [-0.876, -2.281, 18.507], [-5.202, -0.443, 18.51], [-5.16, -2.941, 19.507], [-3.295, -7.265, 19.54], [-4.522, 3.84, 19.502], [-2.676, -0.485, 19.538], [-6.982, 1.354, 19.543], [-6.921, -1.12, 20.572], [-5.092, -5.484, 20.551], [-6.346, 5.612, 20.559], [-4.445, 1.302, 20.513], [-2.64, -3.02, 20.54]]}}, {"contact_face": "(001)", "contact_strains_percent": [3.6, 3.6], "area_angstrom2": 47.4, "formula": "C45Ge27Si50W12", "electron_barrier_eV": 0.1, "hole_barrier_eV": 2.12, "interface_energy_J_per_m2": 2.07, "rough_electron_barriers_at_the_semiconductors_upper_and_lower_faces_from_the_field_in_its_middle_eV": [0.21, -0.01], "k_mesh": [4, 4, 1], "largest_force_eV_per_angstrom": 0.076, "relaxation_settled": true, "thickest_mixed_layer_angstrom": 0.0, "contact_atoms": 39, "contact_atoms_over_3.6_angstrom_from_the_semiconductors": 28, "structure_from_the_learned_potential": {"lattice_angstrom": [[3.079, 6.157, 0.0], [-6.157, 3.079, 0.0], [0.02, 0.247, 35.554]], "species": ["W", "W", "W", "W", "Ge", "Ge", "Ge", "Ge", "Ge", "Si", "Si", "Si", "Si", "Si", "C", "C", "C", "C", "C", "Si", "Si", "Si", "Si", "Si", "C", "C", "C", "C", "C", "Si", "Si", "Si", "Si", "Si", "C", "C", "C", "C", "C", "Si", "Si", "Si", "Si", "Si", "C", "C", "C", "C", "C", "Si", "Si", "Si", "Si", "Si", "C", "C", "C", "C", "C", "Si", "Si", "Si", "Si", "Si", "C", "C", "C", "C", "C", "Si", "Si", "Si", "Si", "Si", "C", "C", "C", "C", "C", "Si", "Si", "Si", "Si", "Si", "C", "C", "C", "C", "C", "Si", "Si", "Si", "Si", "Si", "C", "C", "C", "C", "C", "Si", "Si", "Si", "Si", "Si", "Ge", "Ge", "Ge", "Ge", "Ge", "Ge", "W", "W", "W", "W", "Ge", "Ge", "Ge", "Ge", "Ge", "Ge", "Ge", "Ge", "W", "W", "W", "W", "Ge", "Ge", "Ge", "Ge", "Ge", "Ge", "Ge", "Ge"], "cartesian_positions_angstrom": [[-2.782, 5.442, -14.352], [0.362, 3.788, -14.322], [-4.217, 2.455, -14.305], [-1.081, 0.815, -14.294], [-4.95, 4.679, -12.914], [-1.509, 4.213, -12.553], [-2.385, 7.229, -12.535], [1.428, 5.182, -12.51], [-2.555, 1.755, -12.264], [-1.412, 7.626, -10.407], [-5.043, 4.628, -10.409], [-1.188, 4.601, -10.228], [1.145, 4.679, -10.222], [-1.268, 1.569, -10.216], [-4.624, 3.056, -9.385], [1.531, 3.07, -9.322], [-1.52, 6.171, -9.256], [1.529, 6.183, -9.195], [-1.532, 3.094, -9.189], [-3.091, 6.155, -8.22], [-3.099, 3.098, -8.203], [-3.066, 9.207, -8.181], [-0.001, 6.19, -8.12], [0.017, 3.078, -8.127], [-3.093, 4.629, -7.111], [-3.076, 7.679, -7.1], [0.021, 1.52, -7.082], [-3.096, 1.576, -7.076], [0.006, 4.629, -7.063], [-1.549, 4.62, -5.994], [-1.538, 1.546, -5.993], [-4.611, 4.617, -5.985], [-1.546, 7.699, -5.985], [1.547, 4.62, -5.984], [-4.619, 3.08, -4.9], [1.541, 3.079, -4.902], [1.54, 6.163, -4.906], [-1.54, 3.082, -4.907], [-1.542, 6.158, -4.905], [0.0, 6.157, -3.81], [-3.079, 3.079, -3.81], [-3.079, 6.157, -3.81], [0.0, 0.0, -3.81], [0.0, 3.079, -3.81], [-3.079, 1.539, -2.721], [-3.079, 4.618, -2.721], [-3.079, 7.696, -2.721], [0.0, 1.539, -2.721], [0.0, 4.618, -2.721], [1.539, 4.618, -1.633], [-1.539, 1.539, -1.633], [-1.539, 4.618, -1.633], [-1.539, 7.696, -1.633], [-4.618, 4.618, -1.633], [1.539, 6.157, -0.544], [-1.539, 3.079, -0.544], [-1.539, 6.157, -0.544], [-4.618, 3.079, -0.544], [1.539, 3.079, -0.544], [-3.079, 6.157, 0.544], [0.0, 0.0, 0.544], [0.0, 3.079, 0.544], [0.0, 6.157, 0.544], [-3.079, 3.079, 0.544], [-3.079, 7.696, 1.633], [0.0, 1.539, 1.633], [0.0, 4.618, 1.633], [-3.079, 1.539, 1.633], [-3.079, 4.618, 1.633], [-1.539, 4.618, 2.721], [-1.539, 7.696, 2.721], [-4.618, 4.618, 2.721], [1.539, 4.618, 2.721], [-1.539, 1.539, 2.721], [-1.539, 6.157, 3.81], [-4.618, 3.079, 3.81], [1.539, 3.079, 3.81], [1.539, 6.157, 3.81], [-1.539, 3.079, 3.81], [-0.002, 3.07, 4.901], [0.002, 6.156, 4.886], [-3.076, 3.074, 4.892], [-3.081, 6.158, 4.893], [0.002, 0.001, 4.898], [-3.098, 4.617, 5.982], [-0.012, 4.623, 5.982], [-3.052, 1.529, 5.987], [-3.064, 7.702, 5.996], [-0.005, 1.527, 6.018], [-1.57, 4.622, 7.052], [1.531, 4.626, 7.052], [-1.495, 7.686, 7.062], [-4.619, 4.61, 7.095], [-1.539, 1.523, 7.117], [1.522, 3.085, 8.135], [-1.538, 6.155, 8.152], [-1.561, 3.086, 8.157], [-4.57, 3.056, 8.177], [1.528, 6.154, 8.245], [-0.016, 3.397, 9.148], [-3.1, 6.485, 9.169], [-3.032, 8.86, 9.202], [-0.054, 5.753, 9.224], [-3.041, 3.114, 9.287], [-3.258, 4.919, 10.981], [-5.488, 3.607, 11.316], [-2.753, 1.947, 11.35], [-0.295, 2.806, 11.431], [-0.642, 5.75, 11.696], [-3.64, 7.707, 12.073], [-1.145, 1.048, 13.278], [-4.268, 2.545, 13.331], [-2.638, 5.711, 13.356], [0.406, 4.197, 13.407], [-3.442, 7.98, 14.653], [-0.373, 6.459, 14.558], [-4.977, 4.877, 14.395], [-1.947, 3.362, 14.412], [0.362, 4.096, 16.01], [-2.694, 5.631, 15.994], [-1.122, 1.107, 15.97], [-4.19, 2.636, 15.991], [-1.919, 3.36, 17.29], [-4.998, 4.901, 17.246], [-0.368, 6.457, 17.31], [-3.452, 7.998, 17.305], [0.396, 4.186, 18.613], [-2.635, 5.697, 18.599], [-1.178, 1.039, 18.613], [-4.216, 2.556, 18.618], [-1.908, 3.357, 20.102], [-4.992, 4.902, 19.941], [-0.364, 6.455, 20.195], [-3.439, 8.017, 20.106]]}, "structure_relaxed_in_r2scan": {"lattice_angstrom": [[3.079, 6.157, 0.0], [-6.157, 3.079, 0.0], [-0.051, 0.222, 35.606]], "species": ["W", "W", "W", "W", "Ge", "Ge", "Ge", "Ge", "Ge", "Si", "Si", "Si", "Si", "Si", "C", "C", "C", "C", "C", "Si", "Si", "Si", "Si", "Si", "C", "C", "C", "C", "C", "Si", "Si", "Si", "Si", "Si", "C", "C", "C", "C", "C", "Si", "Si", "Si", "Si", "Si", "C", "C", "C", "C", "C", "Si", "Si", "Si", "Si", "Si", "C", "C", "C", "C", "C", "Si", "Si", "Si", "Si", "Si", "C", "C", "C", "C", "C", "Si", "Si", "Si", "Si", "Si", "C", "C", "C", "C", "C", "Si", "Si", "Si", "Si", "Si", "C", "C", "C", "C", "C", "Si", "Si", "Si", "Si", "Si", "C", "C", "C", "C", "C", "Si", "Si", "Si", "Si", "Si", "Ge", "Ge", "Ge", "Ge", "Ge", "Ge", "W", "W", "W", "W", "Ge", "Ge", "Ge", "Ge", "Ge", "Ge", "Ge", "Ge", "W", "W", "W", "W", "Ge", "Ge", "Ge", "Ge", "Ge", "Ge", "Ge", "Ge"], "cartesian_positions_angstrom": [[-2.7, 5.433, -14.351], [0.448, 3.751, -14.313], [-4.105, 2.454, -14.302], [-0.982, 0.79, -14.286], [-4.85, 4.665, -12.904], [-1.405, 4.29, -12.558], [-2.176, 7.194, -12.552], [1.458, 5.185, -12.53], [-2.5, 1.724, -12.318], [-1.448, 7.616, -10.37], [-5.008, 4.624, -10.428], [-1.169, 4.594, -10.218], [1.184, 4.677, -10.234], [-1.258, 1.567, -10.238], [-4.618, 3.052, -9.371], [1.542, 3.064, -9.311], [-1.516, 6.16, -9.233], [1.535, 6.188, -9.19], [-1.53, 3.084, -9.185], [-3.088, 6.144, -8.21], [-3.09, 3.09, -8.198], [-3.062, 9.205, -8.18], [0.009, 6.187, -8.118], [0.022, 3.074, -8.133], [-3.092, 4.618, -7.1], [-3.077, 7.678, -7.094], [0.024, 1.517, -7.079], [-3.092, 1.568, -7.066], [0.009, 4.623, -7.062], [-1.545, 4.617, -5.996], [-1.535, 1.542, -5.992], [-4.611, 4.615, -5.984], [-1.546, 7.696, -5.984], [1.548, 4.617, -5.985], [-4.62, 3.077, -4.897], [1.541, 3.078, -4.899], [1.541, 6.158, -4.903], [-1.539, 3.08, -4.904], [-1.543, 6.154, -4.902], [0.0, 6.157, -3.81], [-3.079, 3.079, -3.81], [-3.079, 6.157, -3.81], [0.0, 0.0, -3.81], [0.0, 3.079, -3.81], [-3.079, 1.539, -2.721], [-3.079, 4.618, -2.721], [-3.079, 7.696, -2.721], [0.0, 1.539, -2.721], [0.0, 4.618, -2.721], [1.539, 4.618, -1.633], [-1.539, 1.539, -1.633], [-1.539, 4.618, -1.633], [-1.539, 7.696, -1.633], [-4.618, 4.618, -1.633], [1.539, 6.157, -0.544], [-1.539, 3.079, -0.544], [-1.539, 6.157, -0.544], [-4.618, 3.079, -0.544], [1.539, 3.079, -0.544], [-3.079, 6.157, 0.544], [0.0, 0.0, 0.544], [0.0, 3.079, 0.544], [0.0, 6.157, 0.544], [-3.079, 3.079, 0.544], [-3.079, 7.696, 1.633], [0.0, 1.539, 1.633], [0.0, 4.618, 1.633], [-3.079, 1.539, 1.633], [-3.079, 4.618, 1.633], [-1.539, 4.618, 2.721], [-1.539, 7.696, 2.721], [-4.618, 4.618, 2.721], [1.539, 4.618, 2.721], [-1.539, 1.539, 2.721], [-1.539, 6.157, 3.81], [-4.618, 3.079, 3.81], [1.539, 3.079, 3.81], [1.539, 6.157, 3.81], [-1.539, 3.079, 3.81], [-0.003, 3.071, 4.909], [0.001, 6.158, 4.89], [-3.076, 3.075, 4.899], [-3.081, 6.159, 4.898], [0.001, 0.002, 4.904], [-3.094, 4.621, 5.976], [-0.014, 4.628, 5.98], [-3.052, 1.528, 5.983], [-3.065, 7.702, 5.996], [-0.003, 1.526, 6.014], [-1.572, 4.625, 7.059], [1.529, 4.626, 7.056], [-1.492, 7.685, 7.069], [-4.616, 4.61, 7.096], [-1.539, 1.527, 7.121], [1.515, 3.083, 8.124], [-1.543, 6.153, 8.155], [-1.564, 3.088, 8.148], [-4.558, 3.06, 8.165], [1.536, 6.159, 8.237], [-0.022, 3.401, 9.149], [-3.111, 6.496, 9.172], [-3.017, 8.859, 9.188], [-0.052, 5.769, 9.243], [-3.033, 3.115, 9.294], [-3.234, 4.932, 10.993], [-5.495, 3.498, 11.352], [-2.724, 1.945, 11.368], [-0.181, 2.764, 11.439], [-0.564, 5.733, 11.73], [-3.678, 7.602, 12.042], [-1.111, 1.038, 13.263], [-4.229, 2.474, 13.346], [-2.601, 5.665, 13.375], [0.417, 4.139, 13.432], [-3.433, 7.926, 14.622], [-0.333, 6.403, 14.576], [-4.941, 4.832, 14.422], [-1.925, 3.308, 14.463], [0.398, 4.037, 16.047], [-2.668, 5.593, 16.016], [-1.099, 1.056, 16.002], [-4.165, 2.589, 16.023], [-1.881, 3.313, 17.347], [-4.969, 4.85, 17.264], [-0.341, 6.416, 17.348], [-3.424, 7.962, 17.368], [0.421, 4.146, 18.639], [-2.613, 5.655, 18.618], [-1.151, 1.006, 18.639], [-4.188, 2.51, 18.643], [-1.879, 3.328, 20.161], [-4.963, 4.862, 19.973], [-0.338, 6.41, 20.223], [-3.419, 7.972, 20.172]]}}, {"contact_face": "(112)", "contact_strains_percent": [3.6, 3.2], "area_angstrom2": 47.4, "formula": "C45Ge24Si49W12", "electron_barrier_eV": 0.45, "hole_barrier_eV": 1.77, "interface_energy_J_per_m2": 2.14, "k_mesh": [4, 4, 1], "largest_force_eV_per_angstrom": 0.06, "relaxation_settled": true, "thickest_mixed_layer_angstrom": 0.0, "contact_atoms": 36, "contact_atoms_over_3.6_angstrom_from_the_semiconductors": 22, "structure_from_the_learned_potential": {"lattice_angstrom": [[3.079, 6.157, 0.0], [-6.157, 3.079, 0.0], [-3.708, -0.013, 33.894]], "species": ["Ge", "Ge", "Ge", "Ge", "W", "W", "Ge", "Ge", "Ge", "Si", "Si", "Si", "Si", "C", "C", "C", "C", "C", "Si", "Si", "Si", "Si", "Si", "C", "C", "C", "C", "C", "Si", "Si", "Si", "Si", "Si", "C", "C", "C", "C", "C", "Si", "Si", "Si", "Si", "Si", "C", "C", "C", "C", "C", "Si", "Si", "Si", "Si", "Si", "C", "C", "C", "C", "C", "Si", "Si", "Si", "Si", "Si", "C", "C", "C", "C", "C", "Si", "Si", "Si", "Si", "Si", "C", "C", "C", "C", "C", "Si", "Si", "Si", "Si", "Si", "C", "C", "C", "C", "C", "Si", "Si", "Si", "Si", "Si", "C", "C", "C", "C", "C", "Si", "Si", "Si", "Si", "Si", "Ge", "Ge", "W", "W", "Ge", "Ge", "Ge", "W", "W", "Ge", "Ge", "Ge", "Ge", "W", "W", "Ge", "Ge", "Ge", "Ge", "W", "W", "Ge", "Ge", "Ge", "Ge", "W", "W"], "cartesian_positions_angstrom": [[-2.338, 5.496, -13.833], [-0.733, 0.835, -13.777], [1.104, 2.916, -13.181], [-0.409, 7.447, -13.15], [-1.604, 3.174, -12.669], [-3.038, 7.81, -12.628], [-4.148, 3.662, -12.119], [0.266, 5.16, -12.054], [-1.197, 1.651, -10.488], [-1.559, 4.504, -10.438], [-1.858, 7.7, -10.379], [1.816, 4.637, -10.322], [-4.984, 4.603, -10.181], [-1.556, 6.124, -9.385], [1.556, 6.169, -9.279], [1.544, 3.1, -9.258], [-4.641, 3.027, -9.213], [-1.518, 3.143, -9.19], [-0.001, 6.167, -8.239], [-3.07, 6.134, -8.185], [-3.08, 3.067, -8.173], [0.003, 3.124, -8.134], [3.058, 6.154, -8.127], [-0.006, 7.682, -7.105], [-3.081, 4.612, -7.087], [0.005, 4.661, -7.084], [-3.081, 7.674, -7.08], [0.004, 1.558, -7.072], [-1.537, 7.689, -5.994], [-1.545, 1.54, -5.994], [-1.538, 4.626, -5.992], [1.538, 4.623, -5.984], [-4.616, 4.622, -5.984], [-4.616, 3.076, -4.906], [1.537, 3.082, -4.899], [1.542, 6.162, -4.901], [-1.542, 3.082, -4.907], [-1.54, 6.158, -4.9], [0.0, 6.157, -3.81], [-3.079, 3.079, -3.81], [-3.079, 6.157, -3.81], [0.0, 0.0, -3.81], [0.0, 3.079, -3.81], [-3.079, 1.539, -2.721], [-3.079, 4.618, -2.721], [-3.079, 7.696, -2.721], [0.0, 1.539, -2.721], [0.0, 4.618, -2.721], [1.539, 4.618, -1.633], [-1.539, 1.539, -1.633], [-1.539, 4.618, -1.633], [-1.539, 7.696, -1.633], [-4.618, 4.618, -1.633], [1.539, 6.157, -0.544], [-1.539, 3.079, -0.544], [-1.539, 6.157, -0.544], [-4.618, 3.079, -0.544], [1.539, 3.079, -0.544], [-3.079, 6.157, 0.544], [0.0, 0.0, 0.544], [0.0, 3.079, 0.544], [0.0, 6.157, 0.544], [-3.079, 3.079, 0.544], [-3.079, 7.696, 1.633], [0.0, 1.539, 1.633], [0.0, 4.618, 1.633], [-3.079, 1.539, 1.633], [-3.079, 4.618, 1.633], [-1.539, 4.618, 2.721], [-1.539, 7.696, 2.721], [-4.618, 4.618, 2.721], [1.539, 4.618, 2.721], [-1.539, 1.539, 2.721], [-1.539, 6.157, 3.81], [-4.618, 3.079, 3.81], [1.539, 3.079, 3.81], [1.539, 6.157, 3.81], [-1.539, 3.079, 3.81], [-0.001, 3.072, 4.895], [-0.006, 6.158, 4.895], [-3.077, 3.084, 4.901], [-3.075, 6.149, 4.907], [0.003, -0.002, 4.899], [-0.026, 4.61, 5.975], [-3.076, 1.548, 5.981], [-3.07, 7.692, 5.986], [0.016, 1.536, 5.997], [-3.078, 4.611, 6.025], [1.514, 4.601, 7.027], [-1.531, 1.539, 7.056], [-1.526, 7.713, 7.081], [-1.534, 4.622, 7.117], [-4.618, 4.595, 7.129], [1.545, 6.133, 8.071], [1.525, 3.093, 8.152], [-1.514, 6.191, 8.179], [-1.552, 3.047, 8.202], [-4.616, 3.053, 8.257], [0.077, 6.379, 9.183], [0.015, 3.007, 9.232], [-3.179, 8.84, 9.254], [-3.082, 6.376, 9.28], [-3.063, 3.165, 9.404], [-0.543, 4.571, 10.891], [0.496, 1.399, 11.068], [-3.104, 4.944, 11.357], [1.198, 6.552, 11.398], [-1.436, 6.994, 11.966], [2.019, 4.231, 12.45], [-2.482, 2.711, 12.549], [-5.262, 3.13, 13.331], [-0.644, 4.775, 13.415], [-3.325, 5.0, 13.946], [1.333, 6.538, 13.97], [-1.428, 7.053, 14.634], [0.122, 2.452, 14.461], [-2.559, 2.778, 15.318], [2.049, 4.307, 15.295], [-5.246, 3.142, 15.932], [-0.614, 4.618, 15.993], [-3.364, 5.13, 16.616], [1.287, 6.679, 16.616], [-1.418, 7.011, 17.32], [0.133, 2.387, 17.303], [2.079, 4.273, 17.982], [-2.556, 2.722, 17.988], [-5.28, 3.218, 18.625], [-0.664, 4.779, 18.633], [-3.344, 5.063, 19.282], [1.284, 6.626, 19.25]]}, "structure_relaxed_in_r2scan": {"lattice_angstrom": [[3.079, 6.157, 0.0], [-6.157, 3.079, 0.0], [-3.711, 0.046, 33.861]], "species": ["Ge", "Ge", "Ge", "Ge", "W", "W", "Ge", "Ge", "Ge", "Si", "Si", "Si", "Si", "C", "C", "C", "C", "C", "Si", "Si", "Si", "Si", "Si", "C", "C", "C", "C", "C", "Si", "Si", "Si", "Si", "Si", "C", "C", "C", "C", "C", "Si", "Si", "Si", "Si", "Si", "C", "C", "C", "C", "C", "Si", "Si", "Si", "Si", "Si", "C", "C", "C", "C", "C", "Si", "Si", "Si", "Si", "Si", "C", "C", "C", "C", "C", "Si", "Si", "Si", "Si", "Si", "C", "C", "C", "C", "C", "Si", "Si", "Si", "Si", "Si", "C", "C", "C", "C", "C", "Si", "Si", "Si", "Si", "Si", "C", "C", "C", "C", "C", "Si", "Si", "Si", "Si", "Si", "Ge", "Ge", "W", "W", "Ge", "Ge", "Ge", "W", "W", "Ge", "Ge", "Ge", "Ge", "W", "W", "Ge", "Ge", "Ge", "Ge", "W", "W", "Ge", "Ge", "Ge", "Ge", "W", "W"], "cartesian_positions_angstrom": [[-2.306, 5.48, -13.834], [-0.72, 0.79, -13.765], [1.163, 2.887, -13.122], [-0.384, 7.389, -13.092], [-1.599, 3.177, -12.639], [-3.002, 7.818, -12.629], [-4.116, 3.618, -12.08], [0.258, 5.125, -12.044], [-1.215, 1.647, -10.455], [-1.576, 4.495, -10.421], [-1.836, 7.7, -10.407], [1.796, 4.647, -10.325], [-4.994, 4.61, -10.187], [-1.562, 6.123, -9.383], [1.556, 6.163, -9.261], [1.543, 3.105, -9.256], [-4.639, 3.025, -9.212], [-1.529, 3.142, -9.168], [-0.004, 6.161, -8.234], [-3.074, 6.134, -8.182], [-3.088, 3.065, -8.164], [-0.0, 3.125, -8.129], [3.064, 6.152, -8.125], [-0.008, 7.679, -7.098], [-3.084, 4.614, -7.08], [0.006, 4.656, -7.072], [-3.082, 7.674, -7.074], [0.005, 1.554, -7.069], [-1.538, 7.689, -5.992], [-1.546, 1.537, -5.995], [-1.54, 4.624, -5.991], [1.539, 4.622, -5.982], [-4.616, 4.624, -5.982], [-4.616, 3.077, -4.903], [1.536, 3.082, -4.895], [1.543, 6.161, -4.898], [-1.542, 3.08, -4.906], [-1.54, 6.157, -4.897], [0.0, 6.157, -3.81], [-3.079, 3.079, -3.81], [-3.079, 6.157, -3.81], [0.0, 0.0, -3.81], [0.0, 3.079, -3.81], [-3.079, 1.539, -2.721], [-3.079, 4.618, -2.721], [-3.079, 7.696, -2.721], [0.0, 1.539, -2.721], [0.0, 4.618, -2.721], [1.539, 4.618, -1.633], [-1.539, 1.539, -1.633], [-1.539, 4.618, -1.633], [-1.539, 7.696, -1.633], [-4.618, 4.618, -1.633], [1.539, 6.157, -0.544], [-1.539, 3.079, -0.544], [-1.539, 6.157, -0.544], [-4.618, 3.079, -0.544], [1.539, 3.079, -0.544], [-3.079, 6.157, 0.544], [0.0, 0.0, 0.544], [0.0, 3.079, 0.544], [0.0, 6.157, 0.544], [-3.079, 3.079, 0.544], [-3.079, 7.696, 1.633], [0.0, 1.539, 1.633], [0.0, 4.618, 1.633], [-3.079, 1.539, 1.633], [-3.079, 4.618, 1.633], [-1.539, 4.618, 2.721], [-1.539, 7.696, 2.721], [-4.618, 4.618, 2.721], [1.539, 4.618, 2.721], [-1.539, 1.539, 2.721], [-1.539, 6.157, 3.81], [-4.618, 3.079, 3.81], [1.539, 3.079, 3.81], [1.539, 6.157, 3.81], [-1.539, 3.079, 3.81], [-0.002, 3.075, 4.894], [-0.007, 6.161, 4.895], [-3.078, 3.088, 4.902], [-3.077, 6.153, 4.909], [0.001, -0.001, 4.9], [-0.026, 4.613, 5.968], [-3.08, 1.553, 5.975], [-3.075, 7.695, 5.989], [0.011, 1.539, 5.993], [-3.081, 4.616, 6.024], [1.507, 4.608, 7.028], [-1.54, 1.544, 7.052], [-1.527, 7.717, 7.082], [-1.53, 4.633, 7.11], [-4.625, 4.605, 7.124], [1.528, 6.143, 8.065], [1.526, 3.097, 8.154], [-1.514, 6.198, 8.176], [-1.561, 3.056, 8.193], [-4.63, 3.061, 8.259], [0.069, 6.381, 9.197], [0.005, 3.018, 9.216], [-3.203, 8.85, 9.257], [-3.076, 6.365, 9.284], [-3.076, 3.251, 9.379], [-0.563, 4.551, 10.864], [0.509, 1.424, 11.117], [-3.082, 4.918, 11.355], [1.267, 6.494, 11.375], [-1.367, 6.919, 11.949], [2.066, 4.212, 12.452], [-2.466, 2.668, 12.492], [-5.175, 3.09, 13.3], [-0.607, 4.761, 13.379], [-3.271, 4.97, 13.948], [1.384, 6.5, 13.955], [-1.381, 7.01, 14.622], [0.154, 2.429, 14.451], [-2.506, 2.739, 15.291], [2.095, 4.273, 15.282], [-5.21, 3.125, 15.891], [-0.565, 4.579, 15.968], [-3.329, 5.114, 16.615], [1.316, 6.667, 16.613], [-1.394, 7.026, 17.316], [0.168, 2.379, 17.274], [2.114, 4.262, 17.987], [-2.538, 2.72, 17.974], [-5.251, 3.218, 18.632], [-0.635, 4.793, 18.605], [-3.308, 5.047, 19.263], [1.305, 6.607, 19.261]]}}], "notes_on_the_results": {"notes": ["at electron barriers under 0.02 eV the Fermi level is inside r²SCAN's own conduction band, whose electrons may hold the barrier up", "the search could add or remove atoms at the chemical potentials given, as if from a reservoir, and the interface energy includes what that gained; had the two crystals been their only source, with pure elements left over, the same cells would give 2.50 J/m², or less if those elements reacted in turn"]}, "run_times": ["structure search with the learned potential PET-MAD, 4 runs (130 to 222 atoms): 677 to 1,053 s each on 16 vCPUs (AMD EPYC, Intel Xeon).", "r²SCAN relaxation in our DFT code, 4 runs (130 to 222 atoms): 109 to 400 s each on 16 vCPUs (AMD EPYC, Intel Xeon).", "r²SCAN single point in our DFT code (219 atoms): 580 s on 16 vCPUs (AMD EPYC).", "r²SCAN single point in our DFT code, 3 runs (130 to 222 atoms): 71 to 542 s each on 16 vCPUs (AMD EPYC)."]}